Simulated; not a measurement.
{"formula": "Hf6NiRh5", "space_group": "Immm", "property": "optical response and colour of a metal", "method": {"name": "r²SCAN", "program": "dft", "known_error": "In our tests on 21 metals, its reflectance near 633 nm missed the measured one by 4 percentage points in the median, but by 19 to 28 in copper, TiN and AuAl₂, and in an earlier test by 38 in VN."}, "notes": ["The spectrum is that of independent particles, without local fields or spin–orbit coupling. The free electrons' damping isn't calculated, but taken as 0.1 eV. The transitions between bands are smeared by 0.1 eV, and their lifetimes, which would smooth peaks and dips, are left out.", "A reflectance is a flat surface's at normal incidence, and the colour is that of its mirror reflection in daylight. They and ε are means over polarisations. The film is free-standing and has that mean ε, and the sunlight is AM1.5G. The sphere is far smaller than the wavelength, and a value for a range is a mean over photon energy. The dip is the lowest clear local minimum from 390 to 750 nm, and its place is only rough.", "The lowest plasmon is taken as the first energy at which ε₁ rises through zero with an ε₂ under 2, or under 5 if that zero is sharp. The strongest peak of energy loss can lie far higher. Over 8 eV ε₁ often grazes zero, so the plasmon can be many eV wide, and another zero could have counted. Its energy hasn't been tested against measurement."], "structure": {"cell": {"a": 4.537, "b": 6.548, "c": 13.742}, "sites": [["Hf", "4g", 0, 0.2418, 0], ["Hf", "8l", 0, 0.2553, 0.336], ["Ni", "2b", 0, 0.5, 0.5], ["Rh", "2c", 0.5, 0.5, 0], ["Rh", "4i", 0, 0, 0.1783], ["Rh", "4j", 0.5, 0, 0.3393]], "relaxed_in": "r²SCAN", "starting_structure": "a calculated one from the Alexandria database"}, "values": {"unscreened_plasma_energy_of_free_electrons_eV": 4.62, "least_unscreened_plasma_energy_over_polarisations_eV": 3.8, "polarisation_of_plasmon_and_onset": "along b", "lowest_plasmon_eV": 12.37, "interband_onset_eV": null, "reflectance_percent": {"450 nm": 33, "550 nm": 40, "633 nm": 53, "650 nm": 56}, "permittivity_at_633_nm": {"ε1": -4.3, "ε2": 9.4}, "dip_in_reflectance": {"wavelength_nm": 470, "reflectance_percent": 33}, "interband_ε2": {"0.5 eV": 138, "0.75 eV": 61, "1 eV": 25, "1.25 eV": 13, "1.5 eV": 12, "2 eV": 8.8, "3 eV": 9.4, "5 eV": 13}, "plasmonic_quality_−ε1/ε2_at_633_nm": 0.45, "colour_CIELAB": {"L*": 70, "a*": 8, "b*": 10, "C*": 13}, "sunlight_absorbed_by_an_opaque_piece_percent": 39, "daylight_through_a_10_nm_film_percent": 45, "width_of_hyperbolic_range_eV": 0.0, "absorption_of_a_small_sphere_in_water_um2_per_um3": {"400 to 700 nm": 20, "700 to 1350 nm": 6.2}, "mean_interband_ε2_from_800_to_2500_nm": 42}, "ground_state": {"method": "r²SCAN", "program": "dft", "energy_above_hull_meV_per_atom": 73, "magnetic_order": "none"}, "notes_on_the_results": {"notes": ["The free electrons' plasma energy is 4.62 eV (3.9 along a, 5.9 along b and 3.8 along c). The plasmon is given for light polarised along b, where the crystal conducts best. That polarisation's ε₁ first rises through zero at 2.25 eV, but with an ε₂ of 7.5 that is too damped to count as a plasmon. The lowest zero that is sharp, or has little loss, is the plasmon at 12.37 eV.", "Up to 8 eV, the mean ε₂ of the transitions between bands has a local peak of 15 at 4.4 eV. For light polarised along b, the ε₂ of the transitions between bands is already over 1 at 0.3 eV, the lowest energy that is looked at, so no onset is given. A clear window, in which it stays under 1 just above the plasmon, is looked for only where the plasmon lies under 5 eV.", "At 633 nm, depending on the polarisation, it reflects 49% along a, 56% along b and 55% along c, a contrast of 7 points.", "Between 0.5 and 5 eV, a small sphere of it in water absorbs with its most prominent peak at 2.10 eV, where its cross-section for each volume is 25 μm² per μm³ and ε is −2.2 + 7.7i for the polarisation that absorbs most. By 5 eV that cross-section has risen further, to 40. The sphere's plasmon needs ε₁ near −3.5 and a small ε₂.", "From 4.59 eV to 4.91 eV, ε₁ is negative for one polarisation and positive for another, and that is the widest of several such stretches. But to count as hyperbolic it has to be larger in size than ε₂ in both, and no such range is 0.05 eV wide. Within that stretch it comes nearest at 4.84 eV, where ε is −0.59 + 14i along a, 0.56 + 15i along b and −0.45 + 13i along c."]}, "run_times": {"this_property": ["r²SCAN single point with independent-particle optics (12 atoms, 320 k-points, 160-point k-mesh for the optics, 254 bands, k·p interpolation between the k-points): 6.0 min on 4 vCPUs (Intel Xeon)."]}}